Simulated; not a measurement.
{"formula": "CsPm(SO4)2", "space_group": "P-3", "property": "effective masses", "method": {"name": "r²SCAN without spin–orbit coupling or phonons, as the bare bands' conductivity masses, averaged over each edge's carriers at 300 K", "program": "Our DFT code and BoltzTraP2 26.3.1"}, "notes": ["A carrier's mass is the harmonic mean over directions.", "The distance to the next band is the least at one k-point, among the states within 0.1 eV of the edge.", "Real 4f levels, which are left out, can lie within the gap, and then take the place of a band edge.", "The remaining notes are on the crystal's structure and ground state.", "Pm is calculated as trivalent, with its 4f electrons held in the core, so their moment and levels are left out. Its PAW file is pslibrary's, regenerated with an added f projector that was set by agreement with VASP.", "The gap in r²SCAN is usually too narrow, but the 4f levels that are left out, above all Pr's and Tb's, can really lie inside a wide gap, and make the real one narrower still."], "caution": "Some of these results are doubtful; see the notes after them.", "values": {"electron_mass_mₑ": 2.4, "electron_masses_by_direction_mₑ": {"in the ab plane": 1.9, "along c": 5.7}, "electron_density_of_states_mass_mₑ": 3.0, "effective_density_of_conduction_states_at_300_K_per_cm3": 1.3e+20, "conduction_bottom_at": "Γ", "distance_to_the_next_conduction_band_eV": 0.16, "hole_mass_mₑ": 8.5, "hole_masses_by_direction_mₑ": {"in the ab plane": 7.2, "along c": 13}, "hole_density_of_states_mass_mₑ": 15, "effective_density_of_valence_states_at_300_K_per_cm3": 1.4e+21, "valence_top_at": "Γ", "distance_to_the_next_valence_band_eV": 0.0}, "structure": {"cell": {"a": 5.404, "c": 8.795}, "sites": [["Cs", "1a", 0, 0, 0], ["Pm", "1b", 0, 0, 0.5], ["S", "2d", "1/3", "2/3", 0.2776], ["O", "2d", "1/3", "2/3", 0.1129], ["O", "6g", 0.1153, 0.3826, 0.3379]], "relaxed_in": "r²SCAN", "starting_structure": "a calculated one from the Alexandria database"}, "ground_state": {"method": "r²SCAN", "program": "our DFT code", "energy_above_hull_meV_per_atom": 0, "magnetic_order_without_4f_moments": "none"}, "notes_on_the_results": {"notes": ["Two bands meet at the valence top, to within 5 meV."], "on_the_method": {"known_error": "We have no test on bands as narrow as its holes', whose masses depend strongly on the functional, and whose real carriers often hop as small polarons."}}, "run_times": {"this_property": ["Our DFT code, r²SCAN single point with band energies (12 atoms, 48 k-points, bands at 52 k-points): 16 s on 4 vCPUs (Intel Xeon).", "Our DFT code, r²SCAN single point with band energies, 4 runs (12 atoms, 48 k-points): from 18 s (bands at 194 k-points) to 23 s (bands at 320 k-points) on 16 vCPUs (Intel Xeon), summing to 85 s.", "BoltzTraP2, band interpolation and Boltzmann transport (12 atoms, 10 bands, 506 irreducible k-points): 8 s on 4 vCPUs (Intel Xeon).", "Together these used 24 vCPU-minutes."]}}